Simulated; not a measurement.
{"formula": "CaLaPd2P2", "space_group": "P6_3/mmc", "property": "electric field gradients and quadrupole couplings", "method": {"name": "r²SCAN", "program": "dft", "known_error": "In our tests on 74 crystals, 83 quadrupole couplings of various elements lay typically 10% from the measured ones, and within 25% four times in five, though small ones can be far off."}, "notes": ["The gradients are for atoms at rest. Vzz is the tensor's principal value of largest size. A coupling is the size of eQVzz/h, for the isotope's tabulated quadrupole moment Q (Stone, IAEA, INDC(NDS)-0833, 2021)."], "caution": "Some of these results are doubtful; see the notes after them.", "structure": {"cell": {"a": 4.173, "c": 16.259}, "sites": [["Ca", "2b", 0, 0, 0.25], ["La", "2a", 0, 0, 0], ["Pd", "4f", "1/3", "2/3", 0.132], ["P", "4f", "1/3", "2/3", 0.6221]], "relaxed_in": "r²SCAN", "starting_structure": "a calculated one, made by putting other elements into a structure from the Materials Project or the Crystallography Open Database and relaxing it with the learned potential PET-OMat"}, "values": {"sites": {"Ca": {"Vzz_1e21_V_per_m2": -0.95, "asymmetry": 0.0, "isotope": "43Ca", "quadrupole_coupling_size_MHz": 0.934, "highest_NQR_line_MHz": 0.2}, "La": {"Vzz_1e21_V_per_m2": -1.24, "asymmetry": 0.0, "Vzz_axis": "along c", "isotope": "139La", "quadrupole_coupling_size_MHz": 6.18, "highest_NQR_line_MHz": 1.32}, "Pd": {"Vzz_1e21_V_per_m2": null}, "P": {"Vzz_1e21_V_per_m2": -3.81, "asymmetry": 0.0}}}, "ground_state": {"method": "r²SCAN", "program": "dft", "energy_above_hull_meV_per_atom": 0, "magnetic_order": "none"}, "notes_on_the_results": {"notes": ["In 10²¹ V/m², Vzz comes out as +14.9 (asymmetry 0.00) at Pd. That isn't given as a value, since it's what is left of large parts that cancel, on which our codes have disagreed.", "At Ca and P, a coarser mesh of k-points may change the gradient by up to a quarter, or by 0.04 × 10²¹ V/m² where it is small."]}, "run_times": {"this_property": ["r²SCAN single point with electric field gradients (12 atoms, 900 k-points): 12 s on 16 vCPUs (AMD EPYC).", "r²SCAN single point with electric field gradients (12 atoms, 432 k-points): 18 s on 4 vCPUs (AMD EPYC).", "Together these used 4.4 vCPU-minutes."]}}